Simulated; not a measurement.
{"formula": "PdPt12Cu3", "space_group": "P4/mmm", "property": "plasma frequency and Fermi velocity", "method": {"name": "r²SCAN", "program": "The DFT code and BoltzTraP2 26.3.1", "known_error": "In our tests on 28 metals, its plasma frequencies missed the measured ones by 13% in the median and were mostly too high, most of all in the magnets Fe and FeSn, at 1.7 and 2.6 times the measured."}, "notes": ["BoltzTraP2 interpolated the bands from 3900 irreducible k-points. The sums over the Fermi surface are at 300 K, without spin–orbit coupling. The plasma frequency is Drude's, unscreened. All electrons are taken to have one mean free path λ, which isn't calculated. Correlations that make electrons heavier are left out."], "values": {"plasma_frequency_eV": 5.61, "rms_fermi_velocity_1e5_m_per_s": 4.5, "resistivity_times_mean_free_path_1e-16_ohm_m2": 7.87, "lowest_plasma_frequency_eV": 5.41, "highest_plasma_frequency_eV": 5.7, "resistivity_times_mean_free_path_along_best_axis_1e-16_ohm_m2": 7.62, "resistivity_times_mean_free_path_along_worst_axis_1e-16_ohm_m2": 8.41}, "structure": {"cell": {"a": 3.878, "c": 15.535}, "sites": [["Pd", "1a", 0, 0, 0], ["Pt", "1c", 0.5, 0.5, 0], ["Pt", "1d", 0.5, 0.5, 0.5], ["Pt", "2h", 0.5, 0.5, 0.2528], ["Pt", "4i", 0, 0.5, 0.1298], ["Pt", "4i", 0, 0.5, 0.3761], ["Cu", "1b", 0, 0, 0.5], ["Cu", "2g", 0, 0, 0.2528]], "relaxed_in": "r²SCAN", "starting_structure": "a calculated one from the Alexandria database"}, "ground_state": {"method": "r²SCAN", "program": "dft", "energy_above_hull_meV_per_atom": 0, "magnetic_order": "none"}, "notes_on_the_results": {"notes": ["The plasma frequency is 5.70 eV in the ab plane and 5.41 along c, with a root mean square of 5.61. On their own k-mesh, these sums have 0.87 states per eV and atom at the Fermi level.", "The resistivity times λ is 7.62 × 10⁻¹⁶ Ω m² in the ab plane and 8.41 along c, with a harmonic mean of 7.87."]}, "run_times": {"this_property": ["r²SCAN single point with band energies, 19 runs (16 atoms, 196 k-points): from 23 s (bands at 98 k-points) to 2.0 min (bands at 557 k-points) on 16 vCPUs, summing to 18 min.", "BoltzTraP2, band interpolation and Boltzmann transport, 5 runs (16 atoms, 14 bands): from 4 s (44 irreducible k-points) to 21 s (1,467 irreducible k-points) on 4 vCPUs (AMD EPYC), summing to 48 s.", "BoltzTraP2, band interpolation and Boltzmann transport (16 atoms, 14 bands, 3,900 irreducible k-points): 81 s on 32 vCPUs (AMD EPYC).", "Together these used 5.6 vCPU-hours."]}}